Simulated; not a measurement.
{"formula": "Sr3Sn2O7", "space_group": "Cmcm", "property": "Seebeck coefficient against doping and temperature", "of": {"carriers": "electrons"}, "method": {"name": "Boltzmann equation at a constant relaxation time, on r²SCAN's bands with spin–orbit coupling", "program": "The DFT code and BoltzTraP2 26.3.1", "known_error": "In our only tests with gaps over 1 eV in r²SCAN, on three oxides and TiCoSb, whose gaps reach 2.2 eV, it fell short of all 14 measured coefficients, typically by a third. Our checks add no k-points between the lines that a note describes, so a value can occasionally be off by several times what they show, above all where many bands cross near an edge, as in a supercell."}, "notes": ["Each mass is that of one parabolic band with as many electrons and the same conductivity or Seebeck coefficient.", "The values without an axis are for grains of all orientations side by side.", "While one sign of carrier conducts, the coefficient depends on how the relaxation time changes with energy, and not on its length. The second set of values has scattering in proportion to the density of states, which in doped crystals missed measurements by more, nearly always falling short, and sometimes had the wrong sign.", "The highest power factor is sought among the dopings of 10¹⁷ to 10²¹ per cm³ that give the coefficient the carriers' own sign, and leave the Fermi level within 0.5 eV of the gap.", "Doping only moves the Fermi level in the static crystal's bands, which is crude at 10²¹ per cm³. Phonon drag and polarons are left out, and whether the crystal can be so doped or so heated isn't calculated.", "The remaining notes are on the crystal's structure and ground state.", "The gap in r²SCAN is typically 20 to 30% too narrow, by our tests."], "caution": "Some of these results are doubtful; see the notes after them.", "structure": {"cell": {"a": 20.539, "b": 5.798, "c": 5.722}, "sites": [["Sr", "4c", 0, 0.2468, 0.25], ["Sr", "8g", 0.1868, 0.2387, 0.25], ["Sn", "8g", 0.0985, 0.7489, 0.25], ["O", "4c", 0, 0.6836, 0.25], ["O", "8e", 0.0843, 0, 0], ["O", "8e", 0.3898, 0, 0], ["O", "8g", 0.197, 0.8036, 0.25]], "relaxed_in": "r²SCAN", "starting_structure": "a calculated one from the Materials Project"}, "values": {"net_doping_per_cm3": [1e+18, 1e+19, 1e+20, 1e+21], "seebeck_coefficient_microvolt_per_K": {"300 K": [-383, -195, -61, null], "600 K": [-476, -281, -114, null], "900 K": [-531, -334, -154, null]}, "seebeck_coefficient_with_scattering_by_density_of_states_microvolt_per_K": {"300 K": [-336, -152, -32, null], "600 K": [-423, -230, -70, null], "900 K": [-476, -280, -108, null]}, "seebeck_coefficient_by_axis_microvolt_per_K": {"a": {"300 K": [-378, -189, -48, null], "600 K": [-458, -263, -83, null], "900 K": [-498, -300, -108, null]}, "b": {"300 K": [-385, -196, -64, null], "600 K": [-480, -286, -120, null], "900 K": [-538, -342, -162, null]}, "c": {"300 K": [-385, -196, -64, null], "600 K": [-480, -286, -120, null], "900 K": [-538, -341, -162, null]}}, "conductivity_over_relaxation_time_1e18_per_ohm_m_s": {"300 K": [0.067, 0.66, 6.1, null], "600 K": [0.064, 0.63, 5.9, null], "900 K": [0.06, 0.6, 5.6, null]}, "conductivity_over_relaxation_time_by_axis_1e18_per_ohm_m_s": {"a": {"300 K": [0.043, 0.42, 3.4, null], "600 K": [0.038, 0.37, 2.9, null], "900 K": [0.032, 0.31, 2.5, null]}, "b": {"300 K": [0.077, 0.76, 7.3, null], "600 K": [0.075, 0.74, 7.1, null], "900 K": [0.072, 0.72, 7.0, null]}, "c": {"300 K": [0.082, 0.81, 7.7, null], "600 K": [0.079, 0.79, 7.6, null], "900 K": [0.077, 0.77, 7.4, null]}}, "fermi_level_above_the_conduction_band_bottom_eV": {"300 K": [-0.05, 0.02, 0.17, null], "600 K": [-0.15, -0.03, 0.16, null], "900 K": [-0.28, -0.1, 0.13, null]}, "conductivity_mass_in_electron_masses": {"300 K": [0.42, 0.42, 0.46, null], "600 K": [0.44, 0.45, 0.48, null], "900 K": [0.47, 0.47, 0.5, null]}, "seebeck_mass_in_electron_masses": {"300 K": [0.42, 0.43, 0.45, null], "600 K": [0.44, 0.44, 0.45, null], "900 K": [0.44, 0.45, 0.46, null]}, "highest_power_factor_over_relaxation_time_1e10_W_per_m_K2_s": {"300 K": 2.8, "600 K": 7.7, "900 K": 13}, "doping_at_that_power_factor_per_cm3": {"300 K": 3e+19, "600 K": 7e+19, "900 K": 1e+20}, "seebeck_coefficient_at_that_power_factor_microvolt_per_K": {"300 K": -128, "600 K": -135, "900 K": -144}, "gap_of_these_bands_eV": 3.15}, "ground_state": {"method": "r²SCAN", "program": "dft", "energy_above_hull_meV_per_atom": 1, "magnetic_order": "none"}, "notes_on_the_results": {"notes": ["The bands have a gap of 3.15 eV, against a gap of 3.14 eV without spin–orbit coupling.", "Within 0.3 eV of their bottom, the conduction bands have minima at Γ (one valley).", "The sums count the calculated bands' states within 1.2 eV of the band edges, with BoltzTraP2's limit on the Fermi function's argument (fd._FD_XMAX) set to 60. For the second set, our script finds the mean squared velocity at each energy in bins of 0.005 meV, on up to eight randomly shifted k-meshes.", "BoltzTraP2 interpolated the bands from 526 k-points that symmetry leaves distinct, and misses further points near the edges by about 1 meV. The crystal's lattice planes lie up to 10.3 Å apart, so each k-point near a band edge was put on a line of 16 across the zone, at right angles to those planes. As a check, the sums were repeated with lines of half as many, and with a Fourier series that is smoother from one line to the next, each time with other random shifts. That changes the given tables of Seebeck coefficients and conductivities by 1% or less, with a coefficient's size taken as at least 86 μV/K and at most 500.", "A null Seebeck coefficient at one doping is where the Fermi level would lie over 0.5 eV beyond the gap, which wasn't calculated."]}, "run_times": {"this_property": ["r²SCAN+SOC single point with band energies, 6 runs (24 atoms, 32 k-points): from 30 s (bands at 31 k-points) to 1.9 min (bands at 138 k-points) on 16 vCPUs, summing to 7.3 min.", "BoltzTraP2, band interpolation and Boltzmann transport, 3 runs (24 atoms, 22 bands): from 18 s (286 irreducible k-points) to 28 s (526 irreducible k-points) on 4 vCPUs (AMD EPYC), summing to 69 s.", "BoltzTraP2, band interpolation and search for valleys (24 atoms, 22 bands, 119 irreducible k-points): 3 s on 4 vCPUs (AMD EPYC).", "Together these used 2.0 vCPU-hours."]}}